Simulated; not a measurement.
{"formula": "Y2MnGa6", "space_group": "Fm-3m", "property": "plasma frequency and Fermi velocity", "method": {"name": "r²SCAN", "program": "The DFT code and BoltzTraP2 26.3.1", "known_error": "In our tests on 28 metals, its plasma frequencies missed the measured ones by 13% in the median and were mostly too high, most of all in the magnets Fe and FeSn, at 1.7 and 2.6 times the measured."}, "notes": ["BoltzTraP2 interpolated the bands from 120 irreducible k-points. The sums over the Fermi surface are at 300 K, without spin–orbit coupling. The plasma frequency is Drude's, unscreened. All electrons are taken to have one mean free path λ, which isn't calculated. Correlations that make electrons heavier are left out.", "These are the figures of the magnetic order that is given, and can change much with that order.", "The remaining notes are on the crystal's structure and ground state.", "r²SCAN can give a metal moments that are too large, or that the real one lacks, and can choose the wrong order."], "structure": {"cell": {"a": 8.722}, "sites": [["Y", "8c", 0.25, 0.25, 0.25], ["Mn", "4a", 0, 0, 0], ["Ga", "24e", 0.2834, 0, 0]], "relaxed_in": "r²SCAN", "starting_structure": "a calculated one from the Alexandria database"}, "values": {"plasma_frequency_eV": 4.38, "rms_fermi_velocity_1e5_m_per_s": 7.42, "resistivity_times_mean_free_path_1e-16_ohm_m2": 20.3, "spin_polarisation_of_current_percent": -17}, "ground_state": {"method": "r²SCAN", "program": "dft", "energy_above_hull_meV_per_atom": 0, "magnetic_order": "ferromagnetic"}, "notes_on_the_results": {"notes": ["The mean plasma frequency is 2.82 eV for the majority spin and 3.35 eV for the minority spin, which add in squares. In these sums the two spins have 0.12 and 0.13 states per eV and atom, with root-mean-square velocities of 6.83 and 7.94 × 10⁵ m/s. With one relaxation time, the current's spin polarisation is 17%, in favour of the minority spin."]}, "run_times": {"this_property": ["r²SCAN single point with band energies (9 atoms, 8×8×8 k-mesh, bands at 22 k-points, spin-polarised): 20 s on 4 vCPUs (AMD EPYC).", "r²SCAN single point with band energies, 4 runs (9 atoms, 8×8×8 k-mesh, spin-polarised): from 9 s (bands at 56 k-points) to 19 s (bands at 320 k-points) on 16 vCPUs (AMD EPYC), summing to 57 s.", "BoltzTraP2, band interpolation and Boltzmann transport, 3 runs (9 atoms, 6 bands): from 12 s (22 irreducible k-points) to 13 s (120 irreducible k-points) on 4 vCPUs, summing to 38 s.", "Together these used 19 vCPU-minutes."]}}